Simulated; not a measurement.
{"formula": "NiIr3Ge4", "space_group": "Pm", "property": "optical response and colour of a metal", "method": {"name": "r²SCAN", "program": "dft", "known_error": "In our tests on 21 metals, its reflectance near 633 nm missed the measured one by 4 percentage points in the median, but by 19 to 28 in copper, TiN and AuAl₂, and in an earlier test by 38 in VN."}, "notes": ["The spectrum is that of independent particles, without local fields or spin–orbit coupling. The free electrons' damping isn't calculated, but taken as 0.1 eV. The transitions between bands are smeared by 0.1 eV, and their lifetimes, which would smooth peaks and dips, are left out.", "A reflectance is a flat surface's at normal incidence, and the colour is that of its mirror reflection in daylight. They and ε are means over polarisations. The film is free-standing and has that mean ε, and the sunlight is AM1.5G. The sphere is far smaller than the wavelength, and a value for a range is a mean over photon energy.", "The lowest plasmon is taken as the first energy at which ε₁ rises through zero with an ε₂ under 2, or under 5 if that zero is sharp. The strongest peak of energy loss can lie far higher. Over 8 eV ε₁ often grazes zero, so the plasmon can be many eV wide, and another zero could have counted. Its energy hasn't been tested against measurement."], "structure": {"cell": {"a": 5.487, "b": 3.543, "c": 6.219, "beta": 90.16}, "sites": [["Ni", "1a", 0, 0, 0], ["Ir", "1a", 0.5, 0, 0.0883], ["Ir", "1b", 0.4977, 0.5, 0.4932], ["Ir", "1b", 0.9956, 0.5, 0.5896], ["Ge", "1a", 0.1906, 0, 0.3701], ["Ge", "1a", 0.69, 0, 0.7197], ["Ge", "1b", 0.3074, 0.5, 0.8713], ["Ge", "1b", 0.8101, 0.5, 0.2075]], "relaxed_in": "r²SCAN", "starting_structure": "a calculated one from the Open Quantum Materials Database"}, "values": {"unscreened_plasma_energy_of_free_electrons_eV": 3.73, "least_unscreened_plasma_energy_over_polarisations_eV": 2.01, "polarisation_of_plasmon_and_onset": "in the direction in which the crystal conducts best", "lowest_plasmon_eV": 21.04, "interband_onset_eV": null, "reflectance_percent": {"450 nm": 45, "550 nm": 46, "633 nm": 46, "650 nm": 47}, "permittivity_at_633_nm": {"ε1": 7.2, "ε2": 16}, "interband_ε2": {"0.5 eV": 26, "0.75 eV": 16, "1 eV": 17, "1.25 eV": 19, "1.5 eV": 21, "2 eV": 15, "3 eV": 15, "5 eV": 12}, "colour_CIELAB": {"L*": 73, "a*": 1, "b*": 1, "C*": 1}, "sunlight_absorbed_by_an_opaque_piece_percent": 50, "daylight_through_a_10_nm_film_percent": 28, "width_of_hyperbolic_range_eV": 0.03, "absorption_of_a_small_sphere_in_water_um2_per_um3": {"400 to 700 nm": 12, "700 to 1350 nm": 4.9}, "mean_interband_ε2_from_800_to_2500_nm": 18}, "ground_state": {"method": "r²SCAN", "program": "dft", "energy_above_hull_meV_per_atom": 0, "magnetic_order": "none"}, "notes_on_the_results": {"notes": ["The free electrons' plasma energy is 3.73 eV (5.4 along b, 2.9 along c and 2.0 along a). The plasmon is given for light polarised in the direction in which the crystal conducts best. That polarisation's ε₁ first rises through zero at 1.15 eV, but with an ε₂ of 20 that is too damped to count as a plasmon. The lowest zero that is sharp, or has little loss, is the plasmon at 21.04 eV.", "Up to 8 eV, the mean ε₂ of the transitions between bands has a local peak of 21 at 1.4 eV. For light polarised in the direction in which the crystal conducts best, the ε₂ of the transitions between bands is already over 1 at 0.3 eV, the lowest energy that is looked at, so no onset is given. A clear window, in which it stays under 1 just above the plasmon, is looked for only where the plasmon lies under 5 eV.", "At 633 nm, depending on the polarisation, the reflectance runs from 42 to 50%, a contrast of 8 points.", "The absorption of a small sphere of it in water has no strong, clear peak between 0.5 and 5 eV, but rises to 36 μm² per μm³ by 5 eV. The sphere's plasmon needs ε₁ near −3.5 and a small ε₂.", "From 5.74 eV to 6.34 eV, ε₁ is negative for one polarisation and positive for another, and that is the widest of several such stretches. But to count as hyperbolic it has to be larger in size than ε₂ in both, and no such range is 0.05 eV wide. Within that stretch it comes nearest at 5.89 eV, where ε is −0.93 + 12i along b and 0.96 + 12i at 23° from c."]}, "run_times": {"this_property": ["r²SCAN single point with independent-particle optics (8 atoms, 480 k-points, 240-point k-mesh for the optics, 122 bands, k·p interpolation between the k-points): 2.3 min on 4 vCPUs (AMD EPYC)."]}}